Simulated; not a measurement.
{"formula": "Ti4CuGa3", "space_group": "P4/mmm", "property": "orbital make-up of the electronic states", "method": {"name": "r²SCAN, with Löwdin's projections of the states", "program": "our DFT code", "known_error": "In our tests on 61 crystals, our DFT code and VASP agreed within 0.05 eV on a centre and 1 point on a share nine times in ten, but another choice of orbitals often changes a share by 10 to 60% of itself, and typically moves a centre by 0.1 eV, or by 0.3 for an early metal's d and 0.7 for a metal's p."}, "notes": ["Our DFT code projects the states on free atoms' orbitals, made orthogonal by Löwdin's method, and our own script averages over energy, so counts and shares are approximate.", "A shell's centre is the mean energy of the middle 80% of its filled states, over all its element's atoms, and its marks are the means around their 10% and 90% points. Its count includes its share of the bonds, so a formally empty shell has one too.", "Energies are from the Fermi level, and states are counted down to −12 eV, or −17 for Ti 3d, Ga 4s and Ga 4p. A shell may have gaps between its marks, so its centre is a mean and needn't be a level. Weight in a distant band can pull a mark far out, and the centre too.", "Densities of states are of both spins, and are converged to about 5%, except beside narrow peaks and in dips. Those at the Fermi level are averaged over about 0.1 eV, so beside a steep edge they take in its tail.", "The rest of the states lies in shells that aren't named, such as most elements' outer s, or in no orbital, as between the atoms. Most metals' empty p shells aren't projected on, so their neighbours' counts and shares take in part of that weight.", "The remaining notes are on the crystal's structure and ground state.", "r²SCAN can give a metal moments that are too large, or that the real one lacks, and can choose the wrong order."], "caution": "The crystal's structure or ground state is in some doubt; see the notes after the results.", "structure": {"cell": {"a": 2.792, "c": 15.546}, "sites": [["Ti", "2g", 0, 0, 0.1179], ["Ti", "2g", 0, 0, 0.3719], ["Cu", "1c", 0.5, 0.5, 0], ["Ga", "1d", 0.5, 0.5, 0.5], ["Ga", "2h", 0.5, 0.5, 0.2454]], "relaxed_in": "r²SCAN", "starting_structure": "a calculated one from the Alexandria database"}, "values": {"filled_shells": {"Ti 3d": {"electrons_per_atom": 3.0, "centre_eV": -1.58, "lower_mark_eV": -4.5, "upper_mark_eV": -0.3}, "Cu 3d": {"electrons_per_atom": 9.6, "centre_eV": -3.4, "lower_mark_eV": -4.1, "upper_mark_eV": -2.4}, "Ga 4s": {"electrons_per_atom": 1.1, "centre_eV": -7.01, "lower_mark_eV": -9.7, "upper_mark_eV": -3.3}, "Ga 4p": {"electrons_per_atom": 2.4, "centre_eV": -3.29, "lower_mark_eV": -7.7, "upper_mark_eV": -1.1}}, "states_at_the_fermi_level_per_eV_per_atom": 0.46, "mean_states_per_eV_per_atom_in_ranges_from_the_fermi_level": {"−1.5 to 0 eV": 0.72, "−0.3 to 0 eV": 0.6, "0 to 0.3 eV": 0.52, "0 to 1.5 eV": 0.69}, "shares_at_the_fermi_level_percent": {"Ti 3d": 80, "Ga 4p": 9, "Cu 3d": 3, "Ga 4s": 1, "the rest": 8}, "states_at_the_fermi_level_per_eV_per_atom_of_its_element": {"Ti 3d": 0.73, "Cu 3d": 0.11, "Ga 4s": 0.009, "Ga 4p": 0.11}}, "ground_state": {"method": "r²SCAN", "program": "our DFT code", "energy_above_hull_meV_per_atom": 39, "magnetic_order": "antiferromagnetic"}, "notes_on_the_results": {"notes": ["Within 1.5 eV of the Fermi level the density of states, per eV and atom and averaged over about 0.1 eV, is highest (0.99) at the upper end of that range. Within 1.5 eV of the Fermi level it is lowest (0.46) at the Fermi level.", "The remaining notes are on the crystal's structure and ground state.", "In its magnetic order, a distortion strains the crystal by up to 0.4% and shifts atoms by up to 0.02 Å, which is averaged out in the structure that is given."]}, "run_times": {"this_property": ["Our DFT code, r²SCAN single point with density of states, 2 runs (32 atoms, 690-point k-mesh for the density of states, spin-polarised): 8.7 min (156 k-points) and 12 min (380 k-points) on 16 vCPUs (AMD EPYC)."]}}